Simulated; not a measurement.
{"formula": "SrBi4S7", "space_group": "Cm", "property": "second-order optical susceptibility", "method": {"name": "r²SCAN perturbation theory to third order, for the electrons at low frequency with the ions held, on the structure from r²SCAN+rVV10", "program": "The DFT code, with our own scripts for the figures over directions", "known_error": "In our tests on CdTe, ZnGeP₂, GaAs and ZnO, whose gaps in r²SCAN are under 1.5 eV, the largest entries were 1.2, 1.2, 1.35 and 3.2 times those measured with infrared light (ZnO's by Zu et al., arXiv:2304.14532), and a smaller entry was far rougher."}, "notes": ["The response has local fields but no excitons, and keeps r²SCAN's own gap, which is about 1.4 eV on its k-mesh, though a mesh can miss the band edges.", "d is half of χ⁽²⁾, in Voigt's notation with x along a, y along b and z normal to both. Symmetry, and Kleinman's at low frequency, gives the entries that aren't listed, and all change sign in the inverted crystal.", "A powder's d is Kurtz and Perry's root mean square over orientations, which ignores phase matching. The largest d is a size, without its sign.", "If spin–orbit coupling, which this response leaves out, makes the real gap narrower than r²SCAN's is without it, the electrons' response is probably larger.", "Where a cation has a lone pair, as Pb, Bi and Sn can, r²SCAN can greatly overstate the polar distortion, as it did in PbTiO₃ and Sn₂P₂S₆.", "The tests that give the known error had no compound of Bi.", "The remaining notes are on the crystal's structure and ground state.", "Without spin–orbit coupling, the gap in r²SCAN+rVV10 of a compound of Pb, Bi or Po can be far wider than the real one, as it is in PbTe and Bi₂Te₃.", "With spin–orbit coupling a gap in r²SCAN+rVV10 is usually too narrow, so it needn't be nearer the real one than the gap without."], "caution": "Some of these results are doubtful; see the notes after them.", "structure": {"cell": {"a": 13.95, "b": 4.025, "c": 11.572, "beta": 102.98}, "sites": [["Sr", "2a", 0, 0, 0], ["Bi", "2a", 0.1485, 0, 0.4674], ["Bi", "2a", 0.2497, 0, 0.8687], ["Bi", "2a", 0.4378, 0, 0.5933], ["Bi", "2a", 0.7695, 0, 0.198], ["S", "2a", 0.0708, 0, 0.6774], ["S", "2a", 0.1468, 0, 0.2313], ["S", "2a", 0.3769, 0, 0.0832], ["S", "2a", 0.5137, 0, 0.4023], ["S", "2a", 0.6483, 0, 0.9776], ["S", "2a", 0.808, 0, 0.4601], ["S", "2a", 0.8453, 0, 0.7809]], "relaxed_in": "r²SCAN+rVV10", "starting_structure": "a calculated one from the Alexandria database"}, "values": {"powder_d_pm_per_V": 51.8, "largest_d_with_pump_and_harmonic_polarised_alike_pm_per_V": 81.1, "light_polarised_for_that_d": "at θ = 57° from z and φ = 148° from x", "d_pm_per_V": {"d11": -44.9, "d12": -42.4, "d13": -34.1, "d31": 20.9, "d32": 19.2, "d33": 12.5}, "refractive_indices_for_light_polarised": {"at θ = 45° from z and φ = 0° from x": 2.9, "at θ = 45° from z and φ = 180° from x": 3.188, "along b": 3.318}, "miller_ratio_pm_per_V": 0.074}, "ground_state": {"method": "r²SCAN+rVV10", "program": "dft", "energy_above_hull_meV_per_atom": 36, "magnetic_order": "none"}, "notes_on_the_results": {"notes": ["Miller's ratio is the powder's d over the cube of the mean linear susceptibility. The run bounds its own numerical error at 0.26 pm/V in an entry of d.", "A polar vibration, at 9 cm⁻¹, is too near zero to tell whether the crystal would distort.", "The remaining notes are on the crystal's structure and ground state.", "In a separate calculation of its elastic constants at 0 K, a strain lowered the structure's energy, so it came out mechanically unstable. These values are for it undistorted."]}, "run_times": {"this_property": ["r²SCAN DFPT Raman tensors and χ⁽²⁾ with their ground state (12 atoms, 72 k-points, 400-point k-mesh for the density and further k-points of its own for the field's response): 8.7 min on 16 vCPUs (AMD EPYC)."]}}